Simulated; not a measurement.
{"formula": "Tl3Np2VS6", "space_group": "C2/m", "property": "magnetic ground state among collinear orders", "method": {"name": "r²SCAN", "program": "dft", "known_error": "On compounds of Ce, Yb and the actinides in our tests, it told rightly whether a magnet has a net moment or is an antiferromagnet in 29 of 41, and gave moments to 30 of 43 that have no magnetic order."}, "notes": ["The moments are spins alone, and a site's is that within a sphere whose radius is about 0.4 of its atom's shortest bond.", "A label such as S1 counts that element's sites, in the structure's order.", "The values with spin–orbit coupling rest on a further run, with no atom moved and the spins started along c. All the others leave it out. A small change in an actinide's spin doesn't show that the coupling matters little.", "The polarisation is averaged over about 0.1 eV.", "A partly filled 5f shell has several states in r²SCAN, and a calculation can end in one that is up to 0.1 eV per atom above the lowest, with another gap and another ranking of the magnetic orders.", "The moments on neptunium are the spins alone, without the orbital moment, which opposes the spin and is usually as large or larger. The real moments on neptunium, and their order, may be quite different, or they may vanish.", "The ground state's two gaps alone don't show whether spin–orbit coupling has inverted the bands.", "r²SCAN can give a metal moments that are too large, or that the real one lacks, and can choose the wrong order."], "caution": "Some of these results are doubtful; see the notes after them.", "values": {"magnetic_order": "ferromagnetic", "kind_of_order_is_decided_in_this_method": false, "net_moment_μB_per_formula_unit": 10.0, "magnetisation_T": 0.38, "site_moments_μB": {"Np": 3.41, "V": 2.31, "S1": -0.05, "S2": -0.05}, "spin_polarisation_at_fermi_level_percent": 100, "whole_band_gap_of_the_insulating_spin_eV": 1.91, "with_spin_orbit": {"sizes_of_spin_moments_μB": {"Np": 3.22, "V": 2.35}, "net_spin_moment_μB_per_formula_unit": 9.71}, "without_it_on_the_same_k_points": {"sizes_of_spin_moments_μB": {"Np": 3.41, "V": 2.31}, "net_spin_moment_μB_per_formula_unit": 10.0}, "list_of_orders": [{"order": "parallel spins", "energy_meV_per_magnetic_atom": 0}, {"order": "spins opposed in none of the Np–V pairs at 3.92 Å, none of the Np–Np pairs at 3.95 Å and half at 7.83 Å", "energy_meV_per_magnetic_atom": 0.5}, {"order": "spins opposed in none of the Np–V pairs at 3.92 Å, none of the Np–Np pairs at 3.95 Å and all at 7.83 Å", "energy_meV_per_magnetic_atom": 1.0}, {"order": "spins opposed in all of the Np–V pairs at 3.92 Å, 2/3 of the Np–Np pairs at 3.95 Å and none at 7.83 Å", "energy_meV_per_magnetic_atom": 31}, {"order": "Np opposed to V (spins opposed in all of the Np–V pairs at 3.92 Å, none of the Np–Np pairs at 3.95 Å and none at 7.83 Å)", "energy_meV_per_magnetic_atom": 50}]}, "structure": {"cell": {"a": 6.884, "b": 11.774, "c": 7.825, "beta": 106.48}, "sites": [["Tl", "2a", 0, 0, 0], ["Tl", "4g", 0, 0.3311, 0], ["Np", "4h", 0, 0.1674, 0.5], ["V", "2d", 0, 0.5, 0.5], ["S", "4i", 0.252, 0, 0.698], ["S", "8j", 0.2221, 0.3428, 0.6922]], "relaxed_in": "r²SCAN", "starting_structure": "a calculated one from the Alexandria database"}, "ground_state": {"method": "r²SCAN", "program": "dft", "energy_above_hull_meV_per_atom": 44}, "notes_on_the_results": {"notes": ["By their coarse meshes of k-points, the list's energies can be several meV off.", "The magnetic order is undecided, since the lowest states are too close to rank with confidence. One of them has opposed spins and no net moment, and the values are for another.", "This is the lowest state found from 14 collinear starts. The list's distances and energies, per Np or V atom, are from rougher runs with fewer k-points, on the structure relaxed from parallel spins. With the full k-points, and relaxed only where that promised a gain, the best other state of short period (spins opposed in none of the Np–V pairs at 3.92 Å, none of Np–Np at 3.95 Å and all at 7.83 Å) lies 0.8 meV per Np or V atom higher. An order that turns over less often, as with two layers up and two down, or unevenly, as with one spin in four, lies closer to parallel spins, at +0.4 meV per Np or V atom with the full k-points, but isn't counted as the best other state. The list leaves out further states, from +32 up.", "It is a half-metal, with its gap in the minority spin. r²SCAN puts the filled 5f levels of neptunium too high and the empty ones too low, which can close a gap, and then makes its magnetic order and spin polarisation unreliable.", "The ground state's bands, in r²SCAN, touch or overlap only slightly, and that functional can close a real gap."]}}